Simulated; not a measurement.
{"formula": "Li2FeV(PO4)2(OH)2", "space_group": "P-1", "property": "band gap", "method": {"name": "HSE06, without phonons or spin–orbit coupling", "program": "dft", "known_error": "In our tests on 44 magnetic insulators of 3d metals, HSE06 missed the measured gap, mostly an edge of absorption, by 0.7 eV on average, and was usually too wide."}, "notes": ["Whether the gap is direct is judged in the zone of the magnetic cell, which is twice as large as the crystal's primitive cell and folds its bands.", "Excitations within a partly filled d shell can absorb light far below this gap.", "The remaining notes are on the crystal's structure and ground state.", "r²SCAN+U can choose the wrong magnetic order, or give one to a crystal that really has none."], "values": {"band_gap_eV": 2.65, "gap_type": "indirect", "least_direct_gap_eV": 2.72, "sizes_of_the_largest_moments_within_atomic_spheres_μB": {"Fe": 4.12, "V": 1.54}}, "structure": {"cell": {"a": 5.112, "b": 5.352, "c": 7.305, "alpha": 106.5, "beta": 108.92, "gamma": 97.6}, "sites": [["Li", "2i", 0.2533, 0.6058, 0.6732], ["Fe", "1a", 0, 0, 0], ["V", "1b", 0, 0, 0.5], ["H", "2i", 0.3598, 0.0628, 0.8443], ["P", "2i", 0.3244, 0.6365, 0.2694], ["O", "2i", 0.1142, 0.659, 0.383], ["O", "2i", 0.1627, 0.9537, 0.7768], ["O", "2i", 0.2675, 0.787, 0.1166], ["O", "2i", 0.3113, 0.3398, 0.1644], ["O", "2i", 0.3686, 0.2486, 0.5688]], "relaxed_in": "r²SCAN+U (U = 2.5 eV on Fe and 1 eV on V)", "starting_structure": "a calculated one from the Alexandria database"}, "ground_state": {"method": "r²SCAN+U", "program": "dft", "energy_above_hull_meV_per_atom": 1, "band_gap_eV": 1.5, "magnetic_order": "antiferromagnetic"}, "run_times": {"this_property": ["HSE06 single point with band energies (36 atoms, 24 k-points, bands at 4 k-points, spin-polarised): 2.0 min on 16 vCPUs (Intel Xeon)."]}}